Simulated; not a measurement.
{"formula": "Bi2GeO5", "space_group": "Cmc2_1", "property": "lattice thermal conductivity", "of": {"temperature_K": 600}, "method": {"name": "the phonons' Boltzmann equation with three-phonon, four-phonon and isotope scattering, and wave-like tunnelling between branches, on forces from r²SCAN", "program": "The DFT code, phono3py 4.13 and FourPhonon 1.3, with our own scripts for the force constants", "known_error": "In our tests near 300 K, some in PBEsol, crystals that were too anharmonic for this method or had imaginary modes came out at 0.3 to 4 times the measured value."}, "notes": ["The crystal is taken as perfectly ordered, and any mixing of its elements on one kind of site, as in a solid solution, would usually lower the conductivity, and greatly if their masses differ widely.", "Wavevectors q are in the reciprocal axes of the conventional cell.", "The vibrations are calculated without spin–orbit coupling, which can shift them with such heavy atoms.", "The remaining notes are on the crystal's structure and ground state.", "With spin–orbit coupling a gap in r²SCAN is usually too narrow, so it needn't be nearer the real one than the gap without."], "caution": "Some of these results are doubtful; see the notes after them.", "values": {"conductivity_W_per_m_K": null}, "structure": {"cell": {"a": 15.722, "b": 5.519, "c": 5.401}, "sites": [["Bi", "8b", 0.1684, 0.2193, 0], ["Ge", "4a", 0, 0.3138, 0.4578], ["O", "4a", 0, 0.4163, 0.7719], ["O", "8b", 0.0959, 0.1682, 0.4065], ["O", "8b", 0.2481, 0.0146, 0.7236]], "relaxed_in": "r²SCAN", "starting_structure": "a calculated one from the Materials Project"}, "ground_state": {"method": "r²SCAN", "program": "dft", "energy_above_hull_meV_per_atom": 9, "magnetic_order": "none"}, "notes_on_the_results": {"notes": ["The conductivity isn't settled, since at 600 K the calculated widths of its phonons are on average 10.8% of their frequencies, and we trust this perturbation theory only up to 8%. The fitted force constants give no imaginary phonon.", "The solution itself came to 1.06 W/(m K), as a mean over directions. That and the figures below may be far off, and count as no values. In our tests, crystals that were too anharmonic mostly came out at 0.4 to 0.9 times their measured conductivities, but CuI at 4 times. The force constants were fitted to the forces in 86 randomly displaced supercells, with Born charges found by perturbation theory with r²SCAN.", "By direction, the solution came to 0.83 W/(m K) along a, 1.00 along b and 1.33 along c.", "The heat capacity is 2.65 MJ/(m³ K). In displacements as large as classical thermal motion's, the cubic forces are 21% of the harmonic ones. The strongest bonds set that figure, which says little of a loosely held atom. Over all the modes, most of which carry little heat, the phonons' widths are on average 10.8% of their frequencies. Four-phonon collisions make 29% of the scattering of those that carry the heat.", "Half of the heat is carried by phonons below 50 cm⁻¹, and nine tenths below 496, in a spectrum that reaches 861 and whose widest gap runs from 574 to 715. Half is carried by free paths of over 1.4 nm, in modes that hold 2.2% of the heat capacity. Half is carried by phonons that are faster than 1.9 km/s, and half by those that live longer than 1.2 ps. These medians follow whichever modes still carry the heat, so more scattering can raise them.", "By frequency, in steps of 100 cm⁻¹ from zero, the shares of the heat are 60, 9, 8, 7, 6 and 5%, with 5% above 600. By branch, counted from the lowest at each wavevector, the first 6 carry 15, 21, 17, 1, 1 and 1%, and the other 42 together 43%.", "These are the 8 modes with the largest shares of the heat on this mesh of 486 wavevectors, each with its number of equivalent wavevectors, its frequency, speed and lifetime, and their joint share: branch 3 at q = (0, 0, 1/9), ×2, 28 cm⁻¹, 3.8 km/s, 8.1 ps, 3.2%; branch 1 at q = (0, 1/9, 0), ×2, 16 cm⁻¹, 2.3 km/s, 21 ps, 3.0%; branch 2 at q = (0, 0, 1/9), ×2, 16 cm⁻¹, 2.2 km/s, 21 ps, 2.8%; branch 3 at q = (1/3, 0, 0), ×2, 28 cm⁻¹, 3.8 km/s, 7.1 ps, 2.8%; branch 2 at q = (1/3, 0, 1/9), ×4, 23 cm⁻¹, 2.2 km/s, 13 ps, 2.8%; branch 1 at q = (1/3, 1/9, 0), ×4, 19 cm⁻¹, 1.9 km/s, 15 ps, 2.5%; branch 3 at q = (0, 1/9, 1/9), ×4, 37 cm⁻¹, 3.6 km/s, 3.7 ps, 2.2%; branch 2 at q = (0, 1/9, 1/9), ×4, 22 cm⁻¹, 2.1 km/s, 11 ps, 2.1%. The modes nearest Γ also stand for the longer waves that the mesh misses, so their shares, and those of the lowest frequencies, depend on the mesh. The four-phonon rates are sampled at random, so the lifetime and share of a mode that is scattered mostly that way can be far off.", "It would be 24% higher without four-phonon scattering, the same with one isotope of each element, and the same by relaxation times, which treat every collision as resisting the flow. Tunnelling between modes gives 53% of it, or 0.56 W/(m K), which is left out of the shares of the heat above. Tunnelling isn't calculated again for any figure in grains, with one isotope or without four-phonon scattering. Our own correction for the longest sound waves, which phono3py's mesh samples poorly, gives 6% of the conductivity. In grains of 100 nm, whose walls scatter every phonon, it is 1.01 W/(m K), or 95% as much.", "At 600 K its phonons are strongly damped. Heat then also shifts their frequencies, which is left out, and can change the value by a third or more.", "A separate calculation of its harmonic spectrum, by frozen waves, found no imaginary mode at its own wavevectors.", "The remaining notes are on the crystal's structure and ground state.", "Learned potentials relaxed some other structures of this formula and put them higher, and DFT didn't calculate them, so one may still be lower.", "Without spin–orbit coupling, a wide gap in r²SCAN of an oxide of Bi is typically within about 10% of the measured edge of absorption."]}, "run_times": {"this_property": ["Drawing of randomly displaced supercells: 2 s on 4 vCPUs (AMD EPYC).", "r²SCAN single point, 60 runs: from 8 s (64 atoms, 6 k-points) to 19 s (80 atoms, 6 k-points) on 16 vCPUs (AMD EPYC), summing to 13 min.", "r²SCAN single point, 30 runs: from 14 s (48 atoms, 4 k-points) to 27 s (64 atoms, 4 k-points) on 4 vCPUs (AMD EPYC), summing to 11 min.", "r²SCAN DFPT permittivity and Born charges with their ground state (16 atoms, 36 k-points, 36-point k-mesh for the density and further k-points of its own for the field's response): 16 s on 16 vCPUs (AMD EPYC).", "phono3py and FourPhonon, phonon Boltzmann transport with three-phonon scattering and randomly sampled four-phonon processes, after a fit of force constants to given forces (16 atoms, 486 three-phonon q-points): 7.0 min on 16 vCPUs (AMD EPYC).", "Together these used 6.0 vCPU-hours."]}}